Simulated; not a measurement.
{"formula": "Cr4TiTe8", "space_group": "P-3m1", "property": "band gap", "method": {"name": "HSE06, without phonons or spin–orbit coupling", "program": "dft", "known_error": "In our tests HSE06 left no gap in two magnets that are measured to have one of about 1 eV or more."}, "notes": ["The calculation keeps the crystal's symmetry, so it could miss a gap that needs orbitals or charges to order, or atoms to pair.", "The remaining notes are on the crystal's structure and ground state.", "r²SCAN+rVV10 can give a metal moments that are too large, or that the real one lacks, and can choose the wrong order."], "values": {"band_gap_eV": 0.0}, "structure": {"cell": {"a": 7.975, "c": 5.99}, "sites": [["Cr", "1a", 0, 0, 0], ["Cr", "3e", 0.5, 0, 0], ["Ti", "1b", 0, 0, 0.5], ["Te", "2d", "1/3", "2/3", 0.2437], ["Te", "6i", 0.1679, 0.8321, 0.7526]], "relaxed_in": "r²SCAN+rVV10", "starting_structure": "a calculated one, made by putting other elements into a structure from the Materials Project or the Crystallography Open Database and relaxing it with the learned potential PET-OMat"}, "ground_state": {"method": "r²SCAN+rVV10", "program": "dft", "energy_above_hull_meV_per_atom": 15, "band_gap_eV": 0.0, "band_gap_with_spin_orbit_eV": 0.0, "magnetic_order": "ferromagnetic"}, "notes_on_the_results": {"notes": ["Neither spin has a gap at the Fermi level in HSE06."]}, "run_times": {"this_property": ["HSE06 single point with band energies (13 atoms, 60 k-points, bands at 7 k-points, spin-polarised): 2.8 min on 16 vCPUs (AMD EPYC).", "HSE06 single point with band energies (13 atoms, 60 k-points, bands at 7 k-points, spin-polarised): 1.7 min on 32 vCPUs (AMD EPYC).", "PBEsol+U single point, 6 runs (13 atoms, 9 k-points, spin-polarised): 7 to 20 s each on 4 vCPUs, summing to 85 s.", "PBEsol+U search for the lowest filling of the orbitals (13 atoms, 9 k-points, spin-polarised, light settings): 50 s on 4 vCPUs (Intel Xeon).", "Together these used 1.8 vCPU-hours."]}}